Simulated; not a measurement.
{"material": "amorphous Co₄₉B₂₆Fe₂₅", "nominal_atomic_percent": {"B": 26.0, "Co": 49.0, "Fe": 25.0}, "how_its_cells_were_made": "The learned potential PET-OMat-S 1.0 cooled 4 melts of about 100 atoms (starting temperature 2500 to 2800 K) at 68 to 77 K/ps, with its pressure corrected to DFT's, to 45% of their starting temperature, and then to 300 K in a few ps. VASP, in r²SCAN at one k-point, with collinear spin from a ferromagnetic start, then relaxed each glass's atoms and volume at 0 K. So fast a quench leaves more disorder than a real glass has, and the composition may really crystallise or unmix.", "cell": "Number 3 of 4. One cell's values scatter about the glass's.", "atoms_in_the_cell": {"B": 26, "Co": 48, "Fe": 25}, "structure": {"method": "A learned potential's quench, relaxed in r²SCAN by VASP.", "cubic_cell_side_angstrom": 9.845, "positions_angstrom": {"B": [[6.43, 3.98, 7.38], [3.06, 6.58, 0.11], [7.84, 8.89, 0.0], [7.25, 6.13, 2.62], [7.46, 5.24, 6.56], [4.57, 7.19, 9.17], [1.04, 6.72, 7.29], [2.44, 3.67, 2.98], [1.33, 9.42, 0.53], [4.23, 3.38, 3.29], [2.06, 9.22, 2.22], [5.92, 3.09, 4.26], [8.42, 4.14, 7.55], [0.62, 8.87, 5.23], [5.34, 1.64, 0.51], [6.49, 9.52, 6.64], [9.03, 3.86, 4.07], [0.02, 8.07, 6.75], [0.47, 5.58, 1.41], [9.41, 8.5, 3.82], [7.0, 5.62, 1.03], [4.66, 0.66, 4.19], [1.36, 2.99, 9.01], [2.64, 0.15, 7.47], [2.88, 2.36, 9.67], [4.41, 5.71, 2.37]], "Co": [[0.39, 0.19, 7.01], [2.61, 5.48, 1.72], [4.97, 5.56, 0.48], [9.56, 4.55, 5.82], [3.33, 9.06, 3.95], [5.64, 8.74, 5.04], [5.62, 9.31, 2.77], [8.38, 9.19, 5.49], [7.05, 7.86, 1.55], [2.98, 4.4, 9.25], [1.42, 7.54, 1.21], [2.2, 8.34, 6.43], [1.16, 5.94, 9.37], [4.15, 2.58, 5.12], [8.94, 2.23, 1.25], [1.34, 4.57, 7.52], [5.4, 6.82, 3.65], [7.15, 5.01, 9.01], [4.91, 8.44, 7.57], [7.48, 7.75, 3.9], [7.98, 0.21, 3.23], [9.32, 9.1, 1.47], [3.92, 3.2, 1.32], [1.81, 3.4, 5.21], [1.84, 5.88, 5.59], [5.24, 8.9, 0.34], [1.68, 0.93, 8.95], [6.88, 7.15, 6.27], [7.7, 5.36, 4.39], [5.41, 1.84, 2.66], [0.54, 2.68, 3.22], [8.18, 8.65, 7.85], [4.19, 0.94, 8.7], [1.23, 3.67, 1.17], [9.43, 6.86, 5.21], [5.32, 5.81, 7.67], [3.6, 4.47, 6.65], [5.63, 2.11, 7.0], [8.64, 4.55, 2.09], [2.87, 2.41, 7.35], [7.12, 0.75, 1.08], [6.65, 7.31, 9.03], [0.86, 5.07, 3.49], [1.3, 1.31, 1.45], [9.3, 1.8, 5.07], [4.17, 0.38, 6.16], [5.93, 4.53, 2.77], [6.48, 1.14, 4.95]], "Fe": [[3.52, 0.54, 1.13], [3.04, 6.49, 7.82], [9.37, 4.1, 9.46], [2.96, 8.58, 9.19], [6.44, 0.33, 8.65], [4.11, 7.02, 5.63], [3.48, 5.14, 4.09], [5.02, 3.36, 8.87], [2.88, 1.57, 3.27], [7.54, 3.22, 5.75], [8.8, 6.73, 0.28], [0.71, 0.27, 3.52], [7.68, 2.58, 3.23], [8.94, 6.25, 7.71], [5.61, 4.82, 5.45], [0.54, 8.26, 8.8], [6.67, 3.32, 0.91], [3.77, 7.74, 1.93], [7.54, 2.56, 8.72], [1.59, 7.51, 3.68], [9.18, 0.69, 9.3], [0.1, 2.56, 7.37], [9.25, 6.85, 2.66], [1.92, 0.99, 5.5], [8.01, 1.1, 6.96]]}}, "density": {"method": "The volume that VASP's r²SCAN gave after the learned potential's quench.", "known_error": "Against 31 measured amorphous metals it was 3% high on average, and its root-mean-square error in a change was 9%.", "g_per_cm3": 7.84}}